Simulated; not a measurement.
{"formula": "AgZnF4", "space_group": "P2_1/c", "property": "Bader charges", "method": {"name": "r²SCAN, with Bader's analysis of the density", "program": "our DFT code", "known_error": "In our tests on over 100 crystals, our DFT code's and VASP's mean charges of an element differed by 0.01 e in the median, and by about 0.3 e at most, in perchlorates, where our DFT code's match a calculation with all the electrons."}, "notes": ["A Bader charge is not an oxidation state: in a salt it's usually smaller, and in an alloy it also counts how the atoms share the space.", "Our own script averages the atoms' charges, and gives any maximum of the density on a bond between two like atoms of a non-metal or metalloid to those atoms.", "The remaining notes are on the crystal's structure and ground state.", "r²SCAN can choose the wrong magnetic order, or give one to a crystal that really has none."], "caution": "The crystal's structure or ground state is in some doubt; see the notes after the results.", "values": {"mean_charges_e": {"Ag": 1.29, "Zn": 1.55, "F": -0.71}, "mean_basin_volumes_Å3": {"Ag": 15.4, "Zn": 8.6, "F": 13.3}}, "structure": {"cell": {"a": 5.667, "b": 4.917, "c": 5.791, "beta": 106.8}, "sites": [["Ag", "2a", 0, 0, 0], ["Zn", "2d", 0.5, 0, 0.5], ["F", "4e", 0.1707, 0.1686, 0.4062], ["F", "4e", 0.3639, 0.6986, 0.6757]], "relaxed_in": "r²SCAN", "starting_structure": "a calculated one, made by putting other elements into a structure from the Materials Project or the Crystallography Open Database and relaxing it with the learned potential PET-OMat"}, "ground_state": {"method": "r²SCAN", "program": "our DFT code", "energy_above_hull_meV_per_atom": 29, "magnetic_order": "antiferromagnetic"}, "notes_on_the_results": {"notes": ["The remaining notes are on the crystal's structure and ground state.", "Started from a learned potential's guess instead, DFT relaxes the crystal into another form, with space group P2_1/c and 12.16 Å³ per atom, which is 3 meV per atom lower.", "Without a U, the gap in r²SCAN of a compound with moments on an open d shell can be several times too narrow."]}, "run_times": {"this_property": ["Our DFT code, r²SCAN single point with Bader charges (24 atoms, 128 k-points, spin-polarised): 43 s on 16 vCPUs (AMD EPYC)."]}}